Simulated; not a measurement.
{"formula": "Rb2Zn5As4", "space_group": "Cmcm", "property": "electric field gradients and quadrupole couplings", "method": {"name": "r²SCAN", "program": "dft", "known_error": "In our tests on 74 crystals, 83 quadrupole couplings of various elements lay typically 10% from the measured ones, and within 25% four times in five, though small ones can be far off."}, "notes": ["The gradients are for atoms at rest. Vzz is the tensor's principal value of largest size. A coupling is the size of eQVzz/h, for the isotope's tabulated quadrupole moment Q (Stone, IAEA, INDC(NDS)-0833, 2021). A site's number counts its element's sites in the structure's order."], "caution": "Some of these results are doubtful; see the notes after them.", "structure": {"cell": {"a": 11.647, "b": 7.105, "c": 11.745}, "sites": [["Rb", "8e", 0.2174, 0, 0], ["Zn", "4c", 0, 0.0111, 0.25], ["Zn", "8f", 0, 0.344, 0.6082], ["Zn", "8g", 0.1442, 0.3845, 0.25], ["As", "8f", 0, 0.2819, 0.0999], ["As", "8g", 0.1559, 0.7583, 0.25]], "relaxed_in": "r²SCAN", "starting_structure": "a measured one from the Crystallography Open Database"}, "values": {"sites": {"Rb": {"Vzz_1e21_V_per_m2": 4.37, "asymmetry": 0.34, "isotope": "87Rb", "quadrupole_coupling_size_MHz": 14.1, "highest_NQR_line_MHz": 7.19}, "Zn1": {"Vzz_1e21_V_per_m2": 2.24, "asymmetry": 0.74, "isotope": "67Zn", "quadrupole_coupling_size_MHz": 6.6, "highest_NQR_line_MHz": 1.82}, "Zn2": {"Vzz_1e21_V_per_m2": -2.56, "asymmetry": 0.58, "isotope": "67Zn", "quadrupole_coupling_size_MHz": 7.54, "highest_NQR_line_MHz": 2.14}, "Zn3": {"Vzz_1e21_V_per_m2": -2.37, "asymmetry": 0.67, "isotope": "67Zn", "quadrupole_coupling_size_MHz": 6.98, "highest_NQR_line_MHz": 1.95}, "As1": {"Vzz_1e21_V_per_m2": -5.06, "asymmetry": 0.75, "Vzz_axis": "along a", "isotope": "75As", "quadrupole_coupling_size_MHz": 38.0, "highest_NQR_line_MHz": 20.7}, "As2": {"Vzz_1e21_V_per_m2": -4.35, "asymmetry": 0.98, "isotope": "75As", "quadrupole_coupling_size_MHz": 32.7, "highest_NQR_line_MHz": 18.8}}}, "ground_state": {"method": "r²SCAN", "program": "dft", "energy_above_hull_meV_per_atom": 4, "magnetic_order": "none"}, "notes_on_the_results": {"notes": ["By Löwdin's projections, As1's p orbital along the axis of Vzz holds 1.62 electrons, and the two across it 1.54 each on average; As2's p orbital along the axis of Vzz holds 1.61 electrons, and the two across it 1.54 each on average. These counts move charge from anions to cations, so they compare only between sites with like neighbours, and to about 0.03 electron. In our tests an imbalance of under 0.2 electron followed the gradient poorly.", "Where the asymmetry is near 1, Vzz's sign and axis say little.", "The remaining notes are on the crystal's structure and ground state.", "At its size, the gap in r²SCAN is typically 20 to 40% too narrow, by our tests, and can be under half the real one."]}, "run_times": {"this_property": ["r²SCAN single point with electric field gradients (22 atoms, 96 k-points): 11 s on 16 vCPUs (AMD EPYC).", "r²SCAN single point (22 atoms, 96 k-points): 27 s on 16 vCPUs (AMD EPYC).", "Together these used 10 vCPU-minutes."]}}